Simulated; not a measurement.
{"formula": "LaCrO3", "space_group": "R-3c", "property": "quasiparticle band gap", "method": {"name": "G₀W₀ from r²SCAN, without phonons or spin–orbit coupling, but for the values that name the coupling", "program": "VASP 6.6.1", "known_error": "In our tests on 16 magnetic insulators of 3d metals, G₀W₀ from r²SCAN missed the measured gap, mostly an optical one, by 0.35 eV on average and by 1.1 at worst, and was usually too narrow."}, "notes": ["The d orbitals of Cr are filled as in the ground state, but neither r²SCAN nor G₀W₀ has a U.", "Excitations within a partly filled d shell can absorb light far below this gap.", "VASP gives the quasiparticle levels, in the ground state's magnetic order, and our own scripts extrapolate them in k-points and basis and interpolate them between k-points.", "Coordinates of k are in the reciprocal axes of the conventional cell.", "The remaining notes are on the crystal's structure and ground state.", "r²SCAN+U can choose the wrong magnetic order, or give one to a crystal that really has none."], "structure": {"cell": {"a": 5.534, "c": 13.298}, "sites": [["La", "6a", 0, 0, 0.25], ["Cr", "6b", 0, 0, 0], ["O", "18e", 0.438, 0, 0.25]], "relaxed_in": "r²SCAN+U (U = 1 eV on Cr)", "starting_structure": "a calculated one from the Materials Project"}, "values": {"band_gap_eV": 3.76, "gap_type": "indirect, but nearly direct", "valence_top_at": "zone-boundary point k = (0, 0.5, 1)", "conduction_bottom_at": "near k = (0, 0.29, 0.57)", "least_direct_gap_eV": 3.85, "least_direct_gap_at": "zone-boundary point k = (0, 0.5, 1)", "numerical_error_eV": 0.15, "band_gap_with_spin_orbit_eV": 3.74, "band_gap_in_r²SCAN_eV": 2.5, "quasiparticle_weight_at_valence_top": 0.72, "quasiparticle_weight_at_conduction_bottom": 0.73}, "measured": ["Measured on LaCrO3 (Pnma): band gap 3.21 eV (powder).", "Measured on LaCrO3 (orthorhombic, Pnma): optical gap 3.4 eV (optical measurement)."], "ground_state": {"method": "r²SCAN+U", "program": "our DFT code", "energy_above_hull_meV_per_atom": 0, "band_gap_eV": 2.96, "magnetic_order": "antiferromagnetic"}, "notes_on_the_results": {"notes": ["By their charge within the atoms' spheres, at the nearest k-points that were calculated, the states at the top are 66% Cr d and 23% O p, and those at the bottom 83% Cr d. In these runs r²SCAN's own gap is 2.50 eV. The electrons' permittivity ε∞, in the RPA on r²SCAN's orbitals, is 5.5 on the finest mesh. The quasiparticles' weights Z are 0.72 at the top and 0.73 at the bottom.", "Convergence: meshes of 8 and 16 k-points, with the screening and the empty bands cut off at 100 eV, put the two edge states 4.05 eV apart. Extrapolating the mesh changes that by +0.02 eV, and extrapolating the basis by −0.30 eV. These steps are numerical, and only their sum is G₀W₀'s gap. The basis's effect was found on a coarse mesh, with cutoffs of up to 400 eV, and carried to these states by a fit on their orbitals. The gap's numerical error is about ±0.15 eV, mostly from interpolating between the mesh's k-points.", "With spin–orbit coupling and the spins along c, the gap is 3.74 eV. The shifts are those of like states in PBEsol+U, at the edges' k-points and others near them in energy. They are found in a fixed potential, so any reordering of the d orbitals is left out. Self-consistent r²SCAN+U was tried first, but didn't finish, or didn't reach this state or find its like levels."]}, "run_times": {"this_property": ["VASP, G₀W₀@r²SCAN quasiparticle energies with ground states in r²SCAN+U and r²SCAN, 4 runs (10 atoms, spin-polarised): from 2.4 min (2×2×2 k-mesh, 304 bands, 100 eV screening cutoff) to 9.2 min (4 k-points, 1,168 bands, 260 eV screening cutoff) on 16 vCPUs, summing to 24 min.", "VASP, G₀W₀@r²SCAN quasiparticle energies with ground states in r²SCAN+U and r²SCAN (10 atoms, 4 k-points, 2,176 bands, 400 eV screening cutoff, spin-polarised): 21 min on 32 vCPUs (Intel Xeon).", "VASP, r²SCAN+U band energies with and without spin–orbit coupling, including ground states in r²SCAN+U and r²SCAN, with its SCF unconverged (10 atoms, 4 k-points, spin-polarised): 11 min on 16 vCPUs (AMD EPYC).", "VASP, PBEsol+U band energies with and without spin–orbit coupling, including ground states in r²SCAN+U, r²SCAN and PBEsol+U (10 atoms, 4 k-points, spin-polarised): 2.1 min on 16 vCPUs (AMD EPYC).", "Together these used 21 vCPU-hours."]}}